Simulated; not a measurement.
{"formula": "UO2", "space_group": "Fm-3m", "property": "relaxed structure and ground state", "method": {"name": "r²SCAN+D4", "program": "dft", "in_general": "The crystal is relaxed with density functional theory in a plane-wave PAW code, using r²SCAN+D4, with spin. That is r²SCAN, a meta-GGA functional, with the D4 correction for dispersion forces. DFT starts from a learned potential's guess (PET-MAD or PET-OMat) where that lies near the starting structure, and from the starting structure too where the guess goes far. A few collinear magnetic orders are tried wherever a moment survives, and the relaxation keeps the starting symmetry unless such an order lowers it. All this is at 0 K, for perfectly ordered crystals, without zero-point energy, spin–orbit coupling or a Hubbard U. D4 adds an attraction between pairs of atoms, whose strength goes by their elements, their numbers of neighbours and their estimated charges, and a term for triples. For many elements the pairs' strength can change abruptly with the number of neighbours, which put steps of up to 40 meV per atom in the energies of their measured crystals as we scaled the cells. Such steps turned up with Be, Na, Mg, K, Ca, Cr, Mn, Fe, Co, Ni, Rb, Sr, Tc, Ru, Pd, In, Sn, Cs, Ba, Eu, Re, Os, Tl and Pb, though seldom with some of them. Smaller ones, of up to about 7 meV per atom, also turned up with some of the other elements, most often Mo and W.", "caveats": ["The moments on uranium are the spins alone, without the orbital moment, which opposes the spin and is usually as large or larger. The real moments on uranium, and their order, may be quite different, or they may vanish."]}, "notes": ["A partly filled 5f shell has several states in r²SCAN, and a calculation can end in one that is up to 0.1 eV per atom above the lowest, with another gap and another ranking of the magnetic orders.", "The moments on uranium are the spins alone, without the orbital moment, which opposes the spin and is usually as large or larger. The real moments on uranium, and their order, may be quite different, or they may vanish.", "Uranium has no stable isotope, so this crystal is radioactive."], "caution": "Some of these results are doubtful; see the notes after them.", "structure": {"cell": {"a": 5.457}, "sites": [["U", "4a", 0, 0, 0], ["O", "8c", 0.25, 0.25, 0.25]], "relaxed_in": "r²SCAN+D4", "starting_structure": "a measured one from the Crystallography Open Database", "before_relaxation": {"space_group": "Fm-3m", "cell": {"a": 5.468}, "sites": [["U", "4a", 0, 0, 0], ["O", "8c", 0.25, 0.25, 0.25]]}}, "values": {"volume_Å3_per_atom": 13.55, "density_g_per_cm3": 11.03, "formation_energy_eV_per_atom": -3.699, "band_gap_eV": 0.4, "least_direct_gap_eV": 0.45, "magnetic_order": "antiferromagnetic", "net_spin_moment_μB_per_formula_unit": 0.0, "largest_atomic_spin_moment_μB": 1.66}, "measured": ["Measured at an unlisted temperature: a = 5.468 Å (Wyckoff, Crystal Structures, volume 1, 1963; COD 9009049). The relaxed volume is 0.6% smaller."], "notes_on_the_results": {"notes": ["Relaxed UO₂: space group Fm-3m, 3 atoms in the primitive cell, 13.55 Å³ per atom, 11.03 g/cm³", "Neighbours: U has 8 O at 2.36 Å [UO₈ cube]. O has 4 U at 2.36 Å. The shortest U–U distance is 3.86 Å.", "Formation energy: −3.699 eV per atom, from α-U (space group Cmcm) and O₂ molecules.", "Magnetism: antiferromagnetic, with no net moment. Spins are opposed in half of the U–U pairs at 3.86 Å and in all at 5.46 Å. The spins form alternating (111) layers, 3.2 Å apart. The moments within atomic spheres, whose radii are about 0.4 of each atom's shortest bond and so grow with it, are U ±1.66, O ±0.03 μB.", "This is the lowest state found from 22 collinear starts. On one structure close to the final one, rougher runs with fewer k-points give the states these energies in meV per U, by the share of U–U pairs that are opposed: this order (none at 3.76 Å, half at 3.86 Å and all at 5.46 Å), −10.2; all at 3.76 Å, half at 3.86 Å and none at 5.46 Å, −2.9; parallel, 0; none at 3.76 Å, all at 3.86 Å and none at 5.46 Å, +14.7. With each relaxed and with the full k-points, this state lies 8.8 meV per U below parallel spins. The list leaves out further states, from +59 up.", "The starting symmetry leaves electrons in a partly filled degenerate level, so strains that split it were tried too, and led to this state.", "Parallel spins gain 232 meV per U on leaving the crystal's symmetry, under which the electrons share a degenerate level's orbitals equally. That comes from filling some of those orbitals rather than others, together with the distortion, and mostly from the filling if the atoms hardly move. The comparison of the orders allows for it.", "Spin–orbit coupling, which is left out here, splits an f shell's levels by itself, so the real crystal may have no such gain and no such distortion.", "That distortion strains the crystal by up to 2.5% and shifts atoms by up to 0.02 Å, which is averaged out in the structure above. Before that averaging, U has 8 O (4 at 2.31 and 4 at 2.41 Å).", "Band gap (r²SCAN+D4): 0.40 eV, indirect. The least direct gap is 0.45 eV. That is in the zone of the magnetic cell, which is twice as large as the crystal's primitive cell and folds its bands. But r²SCAN puts the filled 5f levels of uranium too high and the empty ones too low, so the real gap may be much wider, as it was by 1.5 to 2 eV in our tests of three dioxides."], "on_the_method": {"caveats": ["The least direct gap is 0.45 eV. That is in the zone of the magnetic cell, which is twice as large as the crystal's primitive cell and folds its bands. But r²SCAN puts the filled 5f levels of uranium too high and the empty ones too low, so the real gap may be much wider, as it was by 1.5 to 2 eV in our tests of three dioxides."]}}, "run_times": {"this_calculation": ["r²SCAN+D4 single point, 30 runs: from 1 s (3 atoms, 432 k-points, light settings) to 77 s (6 atoms, 512 k-points, spin-polarised) on 4 vCPUs (AMD EPYC), summing to 7.2 min.", "r²SCAN+D4 single point (6 atoms, 512 k-points, spin-polarised): 80 s on 16 vCPUs (AMD EPYC).", "r²SCAN+D4 relaxation, 5 runs (spin-polarised): from 16 s (3 atoms, 1,024 k-points, 6 steps) to 68 s (3 atoms, 8×8×8 k-mesh, 10 steps) on 4 vCPUs (AMD EPYC), summing to 3.4 min.", "r²SCAN+D4 relaxation, 5 runs (spin-polarised): from 12 s (3 atoms, 17×17×17 k-mesh, 4 steps) to 2.9 min (6 atoms, 256 k-points, 11 steps) on 16 vCPUs, summing to 5.8 min.", "r²SCAN+D4 relaxation, with its SCF unconverged (6 atoms, 256 k-points, spin-polarised): 18 s on 16 vCPUs (AMD EPYC).", "r²SCAN+D4 single point with band energies (6 atoms, 500 k-points, bands at 393 k-points, spin-polarised): 20 s on 16 vCPUs (Intel Xeon).", "r²SCAN+D4 single point with band energies, 2 runs (6 atoms, 500 k-points, spin-polarised): 23 s (bands at 32 k-points) and 23 s (bands at 30 k-points) on 4 vCPUs (AMD EPYC).", "Together these used 2.8 vCPU-hours."]}}